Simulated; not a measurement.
{"property": "formation energy and charge levels of a defect in a 2D semiconductor or insulator", "host": "monolayer HfSe₂ (1T)", "formula": "HfSe2", "defect": "an interstitial of Hf inside the layer", "symbol": "Hf_i", "series": ["Interstitials in monolayer HfSe₂, with what is put in changing", "Monolayers with Hf as an interstitial, with the host changing"], "method": "Plane-wave PAW DFT in our DFT code, on a free-standing monolayer that repeats only in its plane, with no symmetry and no vibrations. r²SCAN+rVV10 made 90 rough relaxations in a cell of 36 sites at one k-point, from different sites, remade bonds, random moves and net spins, and from the lowest neutral shapes among 120 relaxations in the learned potential PET-MAD and in another. r²SCAN+rVV10 relaxed the lowest few at each charge in the main cell of 108 sites at Γ, and HSE06, which has no dispersion here, relaxed the lowest few of those, and each charge's shape at the next. r²SCAN+rVV10 also tried HSE06's lowest. rev-vdW-DF2 relaxed only r²SCAN+rVV10's lowest, or failing that HSE06's. Each of these three functionals has its own lattice, which is held. Forces were brought under 0.025 eV/Å. The charges from −2 to +2 were tried. The screened hybrid is a single point on HSE06's structure. It is r²SCAN with a share of exact exchange that follows the sheet's calculated screening, from 8% at short range to 100% at long range. Spin–orbit coupling is only in the values that name it, which are single points with any moment along the normal. Each listed charge's lowest state in the main cell was tested by our DFT code's search for lower electronic states. A charged cell is corrected to a lone defect by our own form of the dielectric-slab correction (after Komsa and others, Phys. Rev. X 4, 031044), with r²SCAN+rVV10's static polarisabilities and the far atoms' potentials.", "lab_check_and_known_error": "This kind missed its lab check for levels, sites and ionisation energies, and passed it for the type of doping. The levels were measured by tunnelling in Mo and W dichalcogenides on substrates, while these sheets are free, and are themselves uncertain by 0.1 to 0.35 eV. With spin–orbit shifts added, HSE06's one-electron levels missed 21 measured depths by 0.30 eV on average (14% of the gap, against a mark of 10%), mostly by being shallower, and ordered 87% of clearly different pairs rightly. Its charge transition levels missed 12 by 0.29 eV (15%), the screened hybrid's by 0.27 (14%), and both ordered only 55% rightly. HSE06 had the measured type of doping in 24 of 26 cases, and the site, shape or spin in 10 of 14, some of them measured on thicker crystals, and two hosts' ionisation energies missed by 3% on average. Before doubtful measurements were set aside those were 25 of 29, 10 of 15 and, for three hosts, 6%. No formation energy was checked against a measurement. In r²SCAN+rVV10, and mostly in Mo and W dichalcogenides, a cell about twice as large moved formation energies and levels by 0.02 eV on average (under 1% of the mean energy or gap), though a shallow carrier's can move by 0.2. In that functional VASP repeated 49 formation energies to 0.02 eV on average (0.7% of their mean size), and 99 levels to under 0.01 eV (0.3% of the gap). In 59 cases from across this kind, a search with three times the starts found an HSE06 state that was over 0.1 eV lower (4% of a typical gap) at 10 of 195 charges, by up to 0.85 eV, though at none in a Mo or W dichalcogenide.", "definitions": "A defect counts as named while its guests stay near their sites and no other atom leaves its own by most of a bond. Other defects of the same atoms, such as swaps, weren't searched in full. Charge transition levels are thermodynamic, between the lowest shapes and spins found at each charge, and include the weakly screened energy of charging a sheet in vacuum. Of the band gaps, only the screened hybrid's and G₀W₀'s have that energy too, so a level just beyond another method's edge (a negative depth) can be inside a free sheet's gap. The screened hybrid's depths can be a few tenths of an eV too large, as its gap is mostly wider than G₀W₀'s and lacks spin–orbit coupling. A substrate or a dielectric would narrow the gap, and make donors and acceptors shallower. A carrier spreads over the cell if its mean weight on the outer half of the atoms is over 60% of that on all. A charge that is only such a carrier isn't counted, and a method that doesn't hold a charge has no value for its levels. A defect that is positive at mid-gap acts as a donor, and one that is negative as an acceptor, while a neutral one may still be a deep trap. There two charges are given where a level lies within 0.1 eV, and a neutral defect's spread carrier counts as given up. The screening length is 2π times the in-plane polarisability. One-electron levels are Kohn–Sham eigenvalues above that method's valence band, aligned by the far atoms with no charge correction. They're among the ten bands on either side of the last filled one, less those that spread over the cell. Without spin or spin–orbit coupling each holds two electrons. HSE06's solid reservoirs have r²SCAN+rVV10's cells, which are scaled to its own minimum unless they hold layers, chains or molecules. In a limit that is rich in one of the host's elements, the monolayer sets the other's, and no further compound is considered. A method in which the monolayer is unstable against its elements has no such limits. Heights count from the bent sheet, and nearest atoms are in Å from the defect's middle, with z along the normal. Moments are Hirshfeld's. A small v is a vacancy.", "notes": ["In HSE06 and r²SCAN+rVV10 neutral Hf_i is metastable, since the same atoms are lower as another defect, which is described at the end. No barrier between them was calculated, and no other neutral value is of that form.", "Hf_i(0) has a spin that may depend on the cell and its k-point, since carriers spread over the cell.", "At the charge -1, r²SCAN+rVV10 didn't hold a further electron at the defect.", "At the charge -2, r²SCAN+rVV10 didn't hold a further electron at the defect.", "The charge +3 wasn't tried, and may be stable too."], "host_values": {"lattice_constants_Å": {"HSE06": [3.771], "r²SCAN+rVV10": [3.755], "rev-vdW-DF2": [3.75]}, "bonds_in_HSE06_Å": {"Hf–Se": [2.68]}, "band_gap_eV": {"HSE06": 1.36, "screened hybrid": 2.06, "r²SCAN+rVV10": 0.95, "rev-vdW-DF2": 0.57, "r²SCAN+rVV10 with spin–orbit coupling": 0.78, "G₀W₀ from r²SCAN, on HSE06's structure": 2.03}, "valence_band_from_the_vacuum_eV": {"HSE06": -6.14, "screened hybrid": -6.49, "r²SCAN+rVV10": -5.9, "rev-vdW-DF2": -5.69, "r²SCAN+rVV10 with spin–orbit coupling": -5.71}, "static_screening_length_in_r²SCAN+rVV10_Å": 133.8, "formation_energy_eV_per_formula_unit": {"HSE06": -4.65, "r²SCAN+rVV10": -4.4, "rev-vdW-DF2": -3.82}}, "formation_energy_when_neutral_eV": {"caution": "Some of these results are doubtful; see the notes after them.", "from hcp Hf": {"HSE06": 2.28, "r²SCAN+rVV10": 2.25, "rev-vdW-DF2": 1.64}, "Hf-rich": {"HSE06": 2.28, "r²SCAN+rVV10": 2.25, "rev-vdW-DF2": 1.64}, "Se-rich": {"HSE06": 6.93, "r²SCAN+rVV10": 6.65, "rev-vdW-DF2": 5.47}, "notes_on_the_results": {"caution": ["A carrier spreads over the cell, so this value depends on the cell's size. In r²SCAN+rVV10 it moves by +0.23 eV from Γ to the zone's boundary. At the charge 0 the same atoms were 0.3 eV lower as another defect, in HSE06, which isn't counted."]}}, "energy_released_as_the_free_neutral_atom_joins_the_sheet_eV": {"HSE06": 3.83, "r²SCAN+rVV10": 4.44, "rev-vdW-DF2": 4.84}, "charge_with_the_Fermi_level_at_mid_gap": {"HSE06": "+2", "screened hybrid": "+2", "r²SCAN+rVV10": "+2 or +1", "rev-vdW-DF2": "+1"}, "charges_stable_within_the_gap": {"HSE06": [2, 1, 0], "screened hybrid": [2, 1, 0]}, "charge_transition_levels": [{"transition": "(+2/+1)", "caution": "Some of these results are doubtful; see the notes after them.", "from_the_vacuum_eV": {"HSE06": -5.3, "screened hybrid": -5.34, "r²SCAN+rVV10": -5.35, "rev-vdW-DF2": -5.59, "r²SCAN+rVV10 with spin–orbit coupling": -5.33}, "above_the_valence_band_eV": {"HSE06": 0.84, "screened hybrid": 1.15, "r²SCAN+rVV10": 0.55, "rev-vdW-DF2": 0.1, "r²SCAN+rVV10 with spin–orbit coupling": 0.39}, "below_the_conduction_band_eV": {"HSE06": 0.52, "screened hybrid": 0.91, "r²SCAN+rVV10": 0.4, "rev-vdW-DF2": 0.46, "r²SCAN+rVV10 with spin–orbit coupling": 0.4}, "notes_on_the_results": {"caution": ["In rev-vdW-DF2 a carrier spreads over the cell, unlike in HSE06."]}}, {"transition": "(+1/0)", "caution": "Some of these results are doubtful; see the notes after them.", "from_the_vacuum_eV": {"HSE06": -4.98, "screened hybrid": -4.98, "r²SCAN+rVV10": -5.12, "rev-vdW-DF2": -5.29, "r²SCAN+rVV10 with spin–orbit coupling": -5.1}, "above_the_valence_band_eV": {"HSE06": 1.16, "screened hybrid": 1.51, "r²SCAN+rVV10": 0.78, "rev-vdW-DF2": 0.4, "r²SCAN+rVV10 with spin–orbit coupling": 0.61}, "below_the_conduction_band_eV": {"HSE06": 0.2, "screened hybrid": 0.54, "r²SCAN+rVV10": 0.17, "rev-vdW-DF2": 0.17, "r²SCAN+rVV10 with spin–orbit coupling": 0.17}, "notes_on_the_results": {"caution": ["A carrier spreads over the cell, so this is a shallow, band-like level whose depth is mostly set by the cell's size, above all in the screened hybrid. In r²SCAN+rVV10 it moves by +0.03 eV from Γ to the zone's boundary. At the charge 0 the same atoms were 0.3 eV lower as another defect, in HSE06, which isn't counted."]}}], "agreement_of_the_methods": "HSE06, r²SCAN+rVV10 and rev-vdW-DF2 agree on the sign of the formation energy from the elements, and span 0.64 eV, or 28% of the largest. HSE06, screened hybrid, r²SCAN+rVV10 and rev-vdW-DF2 disagree on its charge at mid-gap, though a level lies close to there. From the vacuum, the 4 functionals' (+2/+1) levels span 0.29 eV, or 21% of HSE06's gap. From the vacuum, the 4 functionals' (+1/0) levels span 0.31 eV, or 23% of HSE06's gap.", "states": [{"charge": 2, "method": "HSE06", "net_spin_μB": 0, "structure": "One Hf lies 1.27 Å along the normal and 0.66 Å sideways from a site of Hf, with 4 Se at 2.53 (×2), 2.60 and 2.65 Å and 3 Hf at 2.94 and 3.52 (×2) Å. From it, that site's other neighbours are 2 Se at 4.47 Å. One Hf lies 1.26 Å along the normal and 0.66 Å sideways from a site of Hf, with 4 Se at 2.53 (×2), 2.60 and 2.64 Å and 3 Hf at 2.94 and 3.52 (×2) Å. The sheet bends by 0.4 Å across the cell.", "Bader_charges_e": ["Hf +1.70", "Hf +1.70"], "one_electron_levels_in_the_gap_eV": {"HSE06": ["0.41: filled, 74% on Hf, 26% on Se"], "r²SCAN+rVV10 with spin–orbit coupling": ["0.18 (×2): filled"]}, "charge_correction_eV": 1.88, "nearest_atoms": ["Hf 0.57 0.33 1.32", "Hf -0.57 -0.33 -1.31", "Se 1.66 0.96 -1.01", "Se -1.66 -0.96 1.01", "Se -0.15 2.66 1.98", "Se -2.23 1.46 -1.98", "Se 2.23 -1.46 1.98", "Se 0.15 -2.66 -1.97", "Hf -1.86 -3.45 -0.29", "Hf -3.91 0.11 -0.29", "Hf 3.91 -0.11 0.30", "Hf 1.86 3.45 0.30", "Se 3.69 2.13 1.78", "Se -3.68 -2.13 -1.78", "Hf -1.97 3.41 0.00", "Hf 1.97 -3.41 0.00"], "next_states_found": [{"higher_by_eV": {"HSE06": 0.32}, "net_spin_μB": 2, "structure": "One Hf lies 1.21 Å along the normal and 0.68 Å sideways from a site of Hf, with 4 Se at 2.54 (×2), 2.63 and 2.65 Å and 5 Hf at 2.85, 3.55 (×2) and 4.04 (×2) Å. From it, that site's other neighbours are 2 Se at 4.45 Å. One Hf lies 1.21 Å along the normal and 0.67 Å sideways from a site of Hf, with 4 Se at 2.54 (×2), 2.63 and 2.65 Å and 5 Hf at 2.85, 3.55 (×2) and 4.05 (×2) Å. The sheet bends by 0.3 Å across the cell."}]}, {"charge": 1, "method": "HSE06", "net_spin_μB": 1, "structure": "One Hf lies 1.24 Å along the normal and 0.60 Å sideways from a site of Hf, with 4 Se at 2.55 (×2), 2.61 and 2.67 Å and 5 Hf at 2.85, 3.55 (×2), 4.00 and 4.02 Å. From it, that site's other neighbours are 2 Se at 4.46 Å. One Hf lies 1.25 Å along the normal and 0.60 Å sideways from a site of Hf, with 4 Se at 2.55 (×2), 2.61 and 2.67 Å and 5 Hf at 2.85, 3.55 (×2), 4.00 and 4.02 Å. The sheet bends by 0.4 Å across the cell.", "largest_moments_μB": ["Hf 0.21", "Hf 0.21", "Hf 0.14", "Hf 0.13"], "Bader_charges_e": ["Hf +1.60", "Hf +1.59"], "one_electron_levels_in_the_gap_eV": {"HSE06": ["0.40: up, filled, 76% on Hf, 24% on Se", "0.90: up, filled, 61% on Hf, 39% on Se", "0.60: down, filled, 77% on Hf, 23% on Se"], "r²SCAN+rVV10 with spin–orbit coupling": ["0.14: filled", "0.34: filled", "0.59: filled"]}, "charge_correction_eV": 0.51, "nearest_atoms": ["Hf 0.52 0.30 1.29", "Hf -0.52 -0.30 -1.30", "Se -1.73 -0.99 0.99", "Se 1.73 1.00 -0.99", "Se 0.10 -2.67 -2.01", "Se 2.26 -1.42 2.01", "Se -0.11 2.66 2.00", "Se -2.25 1.42 -2.01", "Hf 3.91 -0.08 0.31", "Hf -1.89 -3.43 -0.31", "Hf 1.88 3.44 0.31", "Hf -3.92 0.09 -0.32", "Hf 1.87 -3.24 0.00", "Hf -1.88 3.25 0.00", "Se 3.74 2.17 1.80", "Se -3.75 -2.16 -1.80"], "next_states_found": [{"higher_by_eV": {"HSE06": 0.33}, "net_spin_μB": 3, "structure": "One Hf lies 1.20 Å along the normal and 0.68 Å sideways from a site of Hf, with 4 Se at 2.54 (×2), 2.63 and 2.65 Å and 5 Hf at 2.84, 3.54 (×2) and 4.05 (×2) Å. From it, that site's other neighbours are 2 Se at 4.44 Å. One Hf lies 1.20 Å along the normal and 0.68 Å sideways from a site of Hf, with 4 Se at 2.54 (×2), 2.63 and 2.66 Å and 5 Hf at 2.84, 3.55 (×2) and 4.04 (×2) Å. The sheet bends by 0.3 Å across the cell."}]}, {"charge": 0, "method": "HSE06", "net_spin_μB": 2, "structure": "One Hf lies 1.23 Å along the normal and 0.60 Å sideways from a site of Hf, with 4 Se at 2.55 (×2), 2.61 and 2.67 Å and 5 Hf at 2.84, 3.55 (×2), 4.00 and 4.02 Å. From it, that site's other neighbours are 2 Se at 4.46 Å. One Hf lies 1.24 Å along the normal and 0.60 Å sideways from a site of Hf, with 4 Se at 2.55 (×2), 2.62 and 2.68 Å and 5 Hf at 2.84, 3.55 (×2), 4.00 and 4.02 Å. The sheet bends by 0.4 Å across the cell.", "largest_moments_μB": ["Hf 0.21", "Hf 0.21", "Hf 0.16", "Hf 0.15"], "Bader_charges_e": ["Hf +1.59", "Hf +1.59"], "electrons_spread_over_the_cell": 1, "one_electron_levels_in_the_gap_eV": {"HSE06": ["0.39: up, filled, 76% on Hf, 24% on Se", "0.88: up, filled, 61% on Hf, 39% on Se", "0.58: down, filled, 77% on Hf, 23% on Se"], "r²SCAN+rVV10 with spin–orbit coupling": ["0.13: filled", "0.32: filled", "0.58: filled"]}, "nearest_atoms": ["Hf 0.52 0.30 1.28", "Hf -0.52 -0.31 -1.29", "Se -1.73 -1.00 1.00", "Se 1.73 1.00 -1.00", "Se 0.10 -2.67 -2.01", "Se 2.26 -1.42 2.01", "Se -0.11 2.67 2.00", "Se -2.25 1.42 -2.01", "Hf 3.92 -0.08 0.31", "Hf -1.89 -3.43 -0.31", "Hf 1.89 3.44 0.30", "Hf -3.92 0.08 -0.31", "Hf 1.87 -3.24 0.00", "Hf -1.88 3.26 0.00", "Se 3.74 2.17 1.79", "Se -3.75 -2.16 -1.79"], "next_states_found": [{"higher_by_eV": {"HSE06": 0.05}, "net_spin_μB": 0, "structure": "One Hf lies 1.24 Å along the normal and 0.55 Å sideways from a site of Hf, with 4 Se at 2.56 (×2), 2.62 and 2.72 Å and 5 Hf at 2.79, 3.56 (×2), 3.84 and 3.87 Å. From it, that site's other neighbours are 2 Se at 4.45 Å. One Hf lies 1.24 Å along the normal and 0.53 Å sideways from a site of Hf, with 4 Se at 2.56 (×2), 2.62 and 2.71 Å and 5 Hf at 2.79, 3.58 (×2), 3.85 and 3.87 Å. The sheet bends by 0.4 Å across the cell."}, {"higher_by_eV": {"HSE06": 0.31}, "net_spin_μB": 4, "structure": "One Hf lies 1.19 Å along the normal and 0.69 Å sideways from a site of Hf, with 4 Se at 2.54 (×2), 2.62 and 2.66 Å and 5 Hf at 2.83, 3.54 (×2) and 4.05 (×2) Å. From it, that site's other neighbours are 2 Se at 4.44 Å. One Hf lies 1.19 Å along the normal and 0.69 Å sideways from a site of Hf, with 4 Se at 2.54 (×2), 2.62 and 2.66 Å and 5 Hf at 2.83, 3.55 (×2) and 4.05 (×2) Å. The sheet bends by 0.3 Å across the cell."}]}], "lowest_neutral_shapes_of_the_search": [{"method": "r²SCAN+rVV10, roughly, in the small cell", "above_the_lowest_eV": 0.0, "net_spin_μB": 0, "structure": "One Hf lies 1.24 Å along the normal and 0.58 Å sideways from a site of Hf, with 4 Se at 2.54 (×2), 2.60 and 2.75 Å and 5 Hf at 2.79, 3.53 (×2) and 3.90 (×2) Å. From it, that site's other neighbours are 2 Se at 4.44 Å. One Hf lies 1.23 Å along the normal and 0.57 Å sideways from a site of Hf, with 4 Se at 2.54 (×2), 2.60 and 2.75 Å and 5 Hf at 2.79, 3.54 (×2) and 3.90 (×2) Å. The sheet bends by 0.2 Å across the cell."}, {"method": "r²SCAN+rVV10, roughly, in the small cell", "above_the_lowest_eV": 0.69, "net_spin_μB": 2, "structure": "One Hf lies 1.41 Å along the normal and 0.32 Å sideways from a site of Hf, with 3 Se at 2.52, 2.55 and 2.58 Å and 5 Hf at 2.82, 3.57, 3.77, 3.80 and 4.16 Å. From it, that site's other neighbours are 3 Se at 3.98, 4.13 and 4.23 Å. One Hf lies 1.40 Å along the normal and 0.34 Å sideways from a site of Hf, with 3 Se at 2.52, 2.55 and 2.58 Å and 5 Hf at 2.82, 3.56, 3.77, 3.79 and 4.19 Å."}, {"method": "r²SCAN+rVV10, roughly, in the small cell", "above_the_lowest_eV": 1.06, "net_spin_μB": 2, "structure": "One Hf lies 0.66 Å from the sheet's middle plane, in a hollow, with 5 Se at 2.51, 2.58, 2.63, 2.67 and 2.99 Å and 4 Hf at 2.87, 2.92, 3.31 and 3.52 Å. One Hf lies 0.77 Å from the sheet's middle plane, in a hollow, with 5 Se at 2.49, 2.70 (×2), 2.75 and 2.79 Å and 4 Hf at 2.92 (×2), 3.34 and 3.45 Å. A site of Hf is empty, and around it Se–Se is 3.48, 3.54, 3.75, 3.81, 3.92, 3.95, 4.13, 4.55 (×2), 4.62, 4.67 and 4.93 Å, against 3.75 and 3.79 Å in the perfect sheet. Of the host's atoms, these have drawn apart: Hf–Se from 2.67 to 3.92 Å. The sheet bends by 0.3 Å across the cell."}, {"method": "r²SCAN+rVV10, roughly, in the small cell", "above_the_lowest_eV": 1.2, "net_spin_μB": 0, "structure": "One Hf lies 0.35 Å along the normal and 1.18 Å sideways from a site of Hf, with 5 Se at 2.55 (×2), 2.58, 2.64 and 3.27 Å and 4 Hf at 2.85, 2.93 and 3.38 (×2) Å. From it, that site's other neighbours are 2 Se at 3.92 and 4.30 Å. One Hf lies 0.31 Å from the sheet's middle plane, in a hollow, with 6 Se at 2.50, 2.68, 2.72, 2.84, 3.02 and 3.21 Å and 4 Hf at 2.85, 2.90, 3.30 and 3.45 Å. Of the host's atoms, these have drawn apart: Hf–Se from 2.67 to 4.22 Å. The sheet bends by 0.4 Å across the cell."}], "the_same_neutral_atoms_as_another_defect": {"lower_by_eV": {"HSE06": 0.32, "r²SCAN+rVV10": 0.3}, "method": "HSE06", "net_spin_μB": 2, "structure": "One Hf lies 0.86 Å beyond the sheet's outer plane of atoms, in line with a site of Se on the sheet's far side along the normal, with 3 Se at 2.51 Å and 3 Hf at 3.16 Å."}, "run_times": ["r²SCAN+rVV10 single point in our DFT code (36 atoms): 17 s on 4 vCPUs (AMD EPYC).", "r²SCAN+rVV10 rough relaxations of the search, up to eight in turn, in our DFT code, 18 runs (37 atoms): 48 to 3,561 s each on 4 vCPUs (AMD EPYC, AMD EPYC 9755, Intel Xeon).", "relaxations with a learned potential, and not DFT (37 atoms): 8 s on one shared H100.", "relaxations with the learned potential PET-MAD, and not DFT (37 atoms): 96 s on 16 vCPUs (AMD EPYC).", "r²SCAN+rVV10 single point in our DFT code, 5 runs (108 to 109 atoms): 53 to 192 s each on 16 vCPUs (AMD EPYC, Intel Xeon, Intel Xeon 6975P-C).", "r²SCAN+rVV10 relaxation in our DFT code, 10 runs (109 atoms): 136 to 1,097 s each on 16 vCPUs (AMD EPYC, Intel Xeon).", "HSE06 single point in our DFT code (108 atoms): 14 s on one H200.", "HSE06 relaxation in our DFT code, 10 runs (109 atoms): 19 to 28 s each on one H100.", "r²SCAN+rVV10 search for a lower electronic state in our DFT code, 5 runs (109 atoms): 298 to 7,334 s each on 16 vCPUs (AMD EPYC, AMD EPYC 9755, Intel Xeon).", "HSE06 search for a lower electronic state in our DFT code, 5 runs (109 atoms): 52 to 79 s each on one H100.", "screened hybrid single point in our DFT code (108 atoms): 35 s on one H200.", "screened hybrid single point with a search for a lower electronic state in our DFT code, 3 runs (109 atoms): 73 to 240 s each on one H100.", "rev-vdW-DF2 single point in our DFT code (108 atoms): 38 s on 16 vCPUs (AMD EPYC).", "rev-vdW-DF2 relaxation with a search for a lower electronic state in our DFT code, 3 runs (109 atoms): 201 to 458 s each on 16 vCPUs (AMD EPYC 9755, Intel Xeon).", "r²SCAN+rVV10 spin–orbit single point in our DFT code (108 atoms): 21 s on one H100.", "r²SCAN+rVV10 spin–orbit single point with a search for a lower electronic state in our DFT code, 3 runs (109 atoms): 31 to 59 s each on one H100."]}